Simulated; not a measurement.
{"formula": "Hf3MnRh2", "space_group": "P4/mmm", "property": "electric field gradients and quadrupole couplings", "method": {"name": "r²SCAN", "program": "dft", "known_error": "In our tests on 74 crystals, 83 quadrupole couplings of various elements lay typically 10% from the measured ones, and within 25% four times in five, though small ones can be far off."}, "notes": ["The gradients are for atoms at rest. Vzz is the tensor's principal value of largest size. A coupling is the size of eQVzz/h, for the isotope's tabulated quadrupole moment Q (Stone, IAEA, INDC(NDS)-0833, 2021). A site's number counts its element's sites in the structure's order.", "Spin–orbit coupling is left out, which can move the gradients at and beside Hf. In our tests it moved some heavy elements' by next to nothing, and Bi's in Bi₂Se₃ by over half."], "caution": "Some of these results are doubtful; see the notes after them.", "values": {"sites": {"Hf1": {"Vzz_1e21_V_per_m2": 5.39, "asymmetry": 0.0, "isotope": "177Hf", "quadrupole_coupling_size_MHz": 439, "highest_NQR_line_MHz": 94.1}, "Hf2": {"Vzz_1e21_V_per_m2": 2.23, "asymmetry": 0.0, "isotope": "177Hf", "quadrupole_coupling_size_MHz": 182, "highest_NQR_line_MHz": 39.0}, "Mn": {"Vzz_1e21_V_per_m2": 1.75, "asymmetry": 0.0, "Vzz_axis": "along c", "isotope": "55Mn", "quadrupole_coupling_size_MHz": 14.0, "highest_NQR_line_MHz": 4.19}, "Rh": {"Vzz_1e21_V_per_m2": -3.74, "asymmetry": 0.0}}}, "structure": {"cell": {"a": 3.237, "c": 9.527}, "sites": [["Hf", "1a", 0, 0, 0], ["Hf", "2g", 0, 0, 0.3417], ["Mn", "1d", 0.5, 0.5, 0.5], ["Rh", "2h", 0.5, 0.5, 0.1643]], "relaxed_in": "r²SCAN", "starting_structure": "a calculated one from the Alexandria database"}, "ground_state": {"method": "r²SCAN", "program": "dft", "energy_above_hull_meV_per_atom": 29, "magnetic_order": "none"}, "notes_on_the_results": {"notes": ["By Löwdin's projections, Mn's d orbitals hold 6.01 electrons, and dxy + dx²−y² − (dxz + dyz)/2 − dz² is −0.06, with z along the axis of Vzz. These counts move charge from anions to cations, so they compare only between sites with like neighbours, and to about 0.03 electron. A positive imbalance makes Vzz more positive, but uneven p orbitals, which aren't counted, often outweigh it.", "At Hf1, Hf2 and Rh, a coarser mesh of k-points may change the gradient by up to a quarter, or by 0.04 × 10²¹ V/m² where it is small."]}, "run_times": {"this_property": ["r²SCAN single point with electric field gradients (6 atoms, 3,888 k-points): 22 s on 16 vCPUs (AMD EPYC).", "r²SCAN single point with electric field gradients (6 atoms, 1,960 k-points): 34 s on 4 vCPUs (AMD EPYC).", "r²SCAN single point (6 atoms, 864 k-points): 24 s on 4 vCPUs (AMD EPYC).", "Together these used 9.7 vCPU-minutes."]}}